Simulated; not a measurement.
{"formula": "Cu2Al2Te3Se", "space_group": "C2", "property": "point defect", "of": {"defect": "F on Te's site", "site": ["Te", "2a", 0, 0.7421, 0]}, "method": {"name": "HSE06 supercell at one k-point, with the atoms held where r²SCAN+rVV10 left them after a search in PBEsol, and corrected for its size", "program": "VASP 6.6.1, with our DFT code for the band gap and the permittivities, and pydefect 0.10.1 for the correction", "known_error": "Twenty donors' levels were 0.13 eV from measured ones on average, but the eight deeper than 0.1 eV were 0.3 off and the worst 1.2."}, "notes": ["Charges from +1 to −1 were calculated, in a supercell of 48 atoms whose images lie 11.0 Å apart. There, at one mean-value k-point, away from Γ, VASP relaxed twelve defect structures with PBEsol, and then, with r²SCAN+rVV10, the best at each charge that the defect held. A relaxation stops, often at its first step in the second functional, once it is predicted to gain under 4 meV more in the first or 8 meV in the second, and that gain is counted. One that runs out of steps may have up to 50 meV left. The size correction (after Kumagai and Oba) uses a static permittivity of 9.7 to 10.1 by axis. Of two sites it is on the one that is lowest at a charge of +1, by 0.13 eV in PBEsol. Its other charges were started only there, and on another site its levels may differ.", "Only the nearest neighbours are listed, so longer bonds may be left out.", "The remaining notes are on the crystal's structure and ground state.", "r²SCAN+rVV10 puts Cu's and Ag's filled d levels too high, so such a compound's gap is typically 0.6 to 1.1 eV too narrow, and can close."], "structure": {"cell": {"a": 13.076, "b": 5.901, "c": 5.909, "beta": 116.39}, "sites": [["Cu", "4c", 0.1195, 0, 0.8569], ["Al", "4c", 0.1204, 0.474, 0.3827], ["Te", "2a", 0, 0.7421, 0], ["Te", "4c", 0.2498, 0.7359, 0.7594], ["Se", "2b", 0, 0.236, 0.5]], "relaxed_in": "r²SCAN+rVV10", "starting_structure": "a calculated one from the Open Quantum Materials Database"}, "values": {"host_band_gap_eV": 2.05, "stable_charges": [1, -1], "transition_levels": [{"charges": "+1/-1", "above_valence_band_eV": 1.16, "below_conduction_band_eV": 0.88}]}, "ground_state": {"method": "r²SCAN+rVV10", "program": "our DFT code", "energy_above_hull_meV_per_atom": 13, "magnetic_order": "none"}, "notes_on_the_results": {"notes": ["VASP then ran HSE06 on four of the defect's structures and on the perfect cell, with the atoms held. Those are the states that were stable in r²SCAN or might become so, and the hybrid hasn't tested any other charge. The valence-band top is the perfect cell's highest level, moved by r²SCAN's step from its k-point to the true top, and the gap of 2.0 eV is HSE06's by our DFT code. These values leave out spin–orbit coupling, which narrows the ground state's gap by 0.10 eV.", "As the Fermi level rises through the gap, the defect's charge goes from +1 to −1. (+1/−1) lies 1.16 eV above the valence-band top and 0.88 eV below the conduction-band bottom. It takes more than one electron at once (negative U), and there the charge 0 lies 0.31 eV higher.", "Counting from the valence-band top, the study from r²SCAN+rVV10's energies, in the same gap, has (+1/−1) at 1.16 eV.", "At a charge of +1, it has 2 Al at 1.88 Å, where Te had 2 Cu at 2.58 Å and 2 Al at 2.63 Å (of which 2 Cu are now 4.02 Å away), and lies 1.2 Å off the site. At a charge of −1, it has 2 Al at 1.69 to 2.81 Å, where Te had 2 Cu at 2.58 Å and 2 Al at 2.63 Å (of which 2 Cu are now 3.26 Å away), and lies 1.2 Å off the site, and one Cu atom has moved 1.2 Å off its site."]}, "run_times": {"this_property": ["Our DFT code, r²SCAN single point, 2 runs (8 atoms): 12 s (48 k-points) and 21 s (200 k-points) on 4 vCPUs (AMD EPYC).", "Our DFT code, r²SCAN single point with band energies, 3 runs (8 atoms): from 11 s (48 k-points, bands at 20 k-points) to 24 s (48 k-points, bands at 106 k-points) on 4 vCPUs (AMD EPYC), summing to 57 s.", "Our DFT code, HSE06 single point with band energies (8 atoms, 75 k-points, bands at 3 k-points): 2.0 min on 16 vCPUs (AMD EPYC).", "Our DFT code, r²SCAN DFPT Γ-point phonons, permittivity and Born charges with their ground state (8 atoms, 128 k-points, further k-points of its own for the field's response): 1.7 min on 16 vCPUs (AMD EPYC).", "pydefect, finite-size charge corrections, 16 runs: 2 to 3 s each on 4 vCPUs (AMD EPYC), summing to 45 s.", "Its runs, timed or not, include those on the perfect crystal, and the semilocal search for the defect's structures."]}}